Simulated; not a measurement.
{"property": "capture of carriers at a defect's level", "host": "4H-SiC", "formula": "SiC", "space_group": "P6_3mc", "defect": "O on a site of C next to Ti on a site of Si", "symbol": "O_C–Ti_Si", "level": "(+1/0)", "lies_on": "the hexagonal site of C and the quasi-cubic site of Si", "series": ["Capture at the levels of O_C–Ti_Si in 4H-SiC", "Capture at the (+1/0) level of O_C in 4H-SiC, alone and with a neighbouring defect", "Capture at the (+1/0) level of Ti_Si in 4H-SiC, alone and with a neighbouring defect"], "method": "Every value is calculated by DFT, and not measured, in our plane-wave PAW DFT code. Each is under its method's name: the screened hybrid HSE06; DD-r²SCAN, which is r²SCAN with a share of 1/ε∞ = 0.151 of unscreened exact exchange; the middle-range hybrid HISS; or plain r²SCAN, whose gap is too narrow. The cell has 160 sites, on r²SCAN's lattice, with a shifted 2×2×2 k-mesh and smooth cutoffs centred on 510 eV (HSE06 and HISS) and 540 eV (DD-r²SCAN and r²SCAN). Each charge's start came from a search of many sites, shapes and spins in r²SCAN and HSE06, on an earlier build. HSE06 relaxed those starts. To find two states that a downhill path joins, one charge's structure is then given the other charge and relaxed. Each method relaxed both states at those spins, and followed each along the line through the minima, with closed shells kept unpolarised. Lower electronic states were searched for at both minima's structures, and not at the other points. The points take a looser SCF tolerance than the default, which moved a test's energy by under 0.2 meV. Where the carrier leaves its orbital on the defect, the difference of the two curves is extended as a straight line. Levels have Kumagai and Oba's correction (Phys. Rev. B 89, 195205), and count from that method's own band edges. The ions beyond the cell are added, as a second vibration that a point charge displaces, to the relaxation energies, Huang–Rhys factors, light, barriers and cross-sections. Cross-sections follow Alkauskas, Yan and Van de Walle (Phys. Rev. B 90, 075202), on each method's anharmonic curves. All take HSE06's electron–phonon coupling with the bands within 26 meV of the edge, uncorrected for the cell's charge, and a point charge's Sommerfeld factor at HSE06's harmonic mean mass. That analysis is by our own code. There is no spin–orbit coupling, dispersion term, vibrational entropy or narrowing of the gap by vibrations.", "lab_check": {"result": "This kind missed most of the marks that were set before it was compared with measurements. Only its levels passed. The figures are HSE06's, mostly for Si, Ge and GaN, and no gate oxide or silicon nitride was checked.", "levels": "Passed in HSE06 and DD-r²SCAN, and missed in the other two. 55 of 57 were found, and missed by 0.13 eV on average (10% of the gap), and by up to 0.67. DD-r²SCAN's missed by 0.13, HISS's by 0.18 and r²SCAN's by 0.28. Differences within a host missed by 0.14 eV, which is 90% of their mean size, though those over 0.2 eV had the right sign in 93% of pairs. The only three in oxides (Ga₂O₃ and ZnO) were all about 0.4 eV too shallow (34 to 71% of their depth). HSE06's gaps of GaN and AlN are 8% too narrow, and the other hybrids' 5 to 16% too wide. Oxides' gaps may be further off.", "relaxation_energies": "Missed. 20 were too large by 0.17 eV on average (53% of the measured mean), as an offset and not a factor, and the other hybrids' were larger still. In GaN about 0.07 eV of that comes from how the measured ones are defined. Changes within a host were good to 28%, and those over 0.1 eV had the right sign in 96% of pairs. Ten phonon energies were 37% too low, largely as they leave out the ions beyond the cell.", "light": "Missed. All 16 energies were too low, by 0.45 eV on average (17%; DD-r²SCAN's missed by 12% and HISS's by 11%) and by up to 1.3 in ZnO, though changes over 0.2 eV within a host all had the right sign. Ten widths in GaN were within 11% on average, but their order was unreliable.", "cross_sections": "Missed badly. 30 of 44 got a value. The 16 that release under three times their relaxation energy were off by a median factor of 10, and by up to 10⁵. The other 14 were off by a median factor of about 6,000, and by up to 10¹⁰ or more, nearly all too low, as were all 7 at attractive centres.", "barriers": "Missed. The cross-sections' own had a value for only 11, which missed by 0.02 eV on average, or as much as their size. Of the 16 classical barriers on the curves, 8 were under 0.1 eV, and the rest were 0.12 to 2.3 eV. So a high barrier or a small cross-section here doesn't show that the real capture is slow."}, "known_error": "A random sample, of 69 levels of 25 defects, was repeated in HSE06 in a cell about twice as large, at one k-point. In gaps over 2 eV the levels moved by 0.3% of the gap on average, the relaxation energies by 1.5% of their mean and the barriers by 5% of theirs. In narrower gaps those were 1.3%, 7% and 27%, the last mostly in a few cases. Cross-sections typically moved under twofold, but at worst by over 10⁵ (in Ge). By the later, fuller set of those repeats, about one in nine distances between the minima, and one in seven Huang–Rhys factors, moved by 10% or more. Searching 26 crossings in all coordinates changed their barriers by about 20% of their mean, and lowered 5 by over 0.1 eV. In a small cell, VASP's HSE06 repeated 172 sums of the two relaxation energies to 0.3% of their mean in the wider gaps, and to 0.5% in the narrower. In one more it ended in another electronic state, and was 55% higher. A barrier that rests on an extended curve is rough. Searching 61 defects again, with three times the random moves, found a lower state at 7 of their 183 stable charges (4%).", "definitions": "Q is the mass-weighted distance along the straight line from the higher charge's minimum (x = 0) to the lower's (x = 1). A charge's relaxation energy is its energy at the other's structure above its own minimum. Its phonon energy is from the cell's curvature along Q about that minimum, and its Huang–Rhys factor counts the phonons in its relaxation. A barrier on the curves is the least classical energy at which the two states meet, with the carrier at its band's edge. Tunnelling or a crossing off the line can make a real activation energy far lower, and a repulsive centre's field adds to it. Marcus's is (released − λ)²/4λ, for the mean relaxation energy λ, where the two are within twofold. A capture is inverted if it releases more than the final charge's relaxation energy. Light's energies are vertical ones, between the level and that band's edge. They're given where they lie in the gap and both charges keep the carrier on the defect, and don't show that it glows. A width is at half height, for a Gaussian. It takes one vibration along the line for all those in the cell, and so is narrower than they would give wherever soft and stiff ones both take part. A cross-section is for direct capture by many phonons alone, into one final structure, and is the coefficient over √(3kT/m), with the density-of-states mass. It leaves out capture through excited or hydrogen-like states, other vibrations, Auger capture and light, so a real one can be far larger. The carrier is taken to be in its band, though many oxides trap holes by themselves. A host's atom between the sites, with an empty site beside it, has sometimes just swung aside by about 1 Å, with its bonds whole. A small v is a vacancy.", "notes_with_values_in_HSE06_unless_they_name_another_method": ["Some of these results are doubtful; see the notes after them."], "band_gap_eV": {"HSE06": 3.14, "DD-r²SCAN": 3.5, "HISS": 3.68, "r²SCAN": 2.61}, "level_above_valence_band_eV": {"HSE06": 2.3, "DD-r²SCAN": 2.41, "HISS": 2.9, "r²SCAN": 1.71}, "distance_between_the_minima_u½Å": {"HSE06": 3.82, "DD-r²SCAN": 3.84, "HISS": 3.96, "r²SCAN": 3.68}, "longest_move_of_an_atom_Å": {"HSE06": 0.64, "DD-r²SCAN": 0.64, "HISS": 0.65, "r²SCAN": 0.62}, "part_of_each_relaxation_energy_from_ions_beyond_the_cell_eV": 0.09, "states": [{"charge": 1, "net_spin_μB": 1, "structure_in_HSE06": "One O lies 0.30 Å from a 4-fold site of C, with 3 Si at 1.91 to 1.92 Å and 1 Ti at 2.12 Å. One Ti lies on a 4-fold site of Si, with 3 C at 2.01 to 2.13 Å and 1 O at 2.12 Å. Those two atoms are 2.12 Å apart.", "relaxation_energy_eV": {"HSE06": 1.1, "DD-r²SCAN": 1.05, "HISS": 1.47, "r²SCAN": 0.8}, "phonon_energy_meV": {"HSE06": 42, "DD-r²SCAN": 42, "HISS": 45, "r²SCAN": 38}, "Huang_Rhys_factor": {"HSE06": 25.0, "DD-r²SCAN": 24.0, "HISS": 32.0, "r²SCAN": 19.0}}, {"charge": 0, "net_spin_μB": 0, "structure_in_HSE06": "One O lies 0.69 Å from a 4-fold site of C, with 2 Si at 1.69 Å and 1 Ti at 2.09 Å. One Ti lies 0.40 Å from a 4-fold site of Si, with 3 C at 1.99 to 2.23 Å and 1 O at 2.09 Å. Those two atoms are 2.09 Å apart.", "relaxation_energy_eV": {"HSE06": 1.33, "DD-r²SCAN": 1.43, "HISS": 1.4, "r²SCAN": 1.2}, "phonon_energy_meV": {"HSE06": 43, "DD-r²SCAN": 44, "HISS": 45, "r²SCAN": 43}, "Huang_Rhys_factor": {"HSE06": 29.0, "DD-r²SCAN": 31.0, "HISS": 29.0, "r²SCAN": 27.0}}], "electron_capture": {"reaction": "O_C–Ti_Si(+1) + e⁻ → O_C–Ti_Si(0)", "centre": "attractive", "energy_released_eV": {"HSE06": 0.84, "DD-r²SCAN": 1.09, "HISS": 0.78, "r²SCAN": 0.9}, "barrier_on_the_curves_eV": {"HSE06": 0.18, "DD-r²SCAN": 0.11, "HISS": 0.31, "r²SCAN": 0.09}, "Marcus's_barrier_eV": {"HSE06": 0.03, "DD-r²SCAN": 0.0, "HISS": 0.08, "r²SCAN": 0.0}, "absorbed_light_that_frees_the_carrier_eV": {"HSE06": 1.94, "DD-r²SCAN": 2.14, "HISS": 2.25, "r²SCAN": 1.7}, "doubts_on_the_cross_section": "An attractive centre often captures much faster through its hydrogen-like states.", "direct_multiphonon_cross_section_at_300_K_cm²": {"HSE06": 5.8e-16, "DD-r²SCAN": 1.3e-14, "HISS": 4.5e-18, "r²SCAN": 2.5e-14}, "its_range_among_the_hybrids_in_decades": 3.5, "in_HSE06": {"coupling_eV_per_u½Å": 0.049, "coupling_taken_at": "O_C–Ti_Si(0)", "Sommerfeld_factor_at_300_K": 9.5, "coefficient_at_300_K_cm³_per_s": 1.1e-08, "cross_section_cm²": {"150 K": 1.9e-17, "450 K": 2.3e-15}, "its_activation_energy_near_300_K_eV": 0.11}}, "hole_capture": {"reaction": "O_C–Ti_Si(0) + h⁺ → O_C–Ti_Si(+1)", "centre": "neutral", "energy_released_eV": {"HSE06": 2.3, "DD-r²SCAN": 2.41, "HISS": 2.9, "r²SCAN": 1.71}, "barrier_on_the_curves_eV": {"HSE06": 0.97, "DD-r²SCAN": 1.3, "HISS": 1.34, "r²SCAN": 0.57}, "Marcus's_barrier_eV": {"HSE06": 0.24, "DD-r²SCAN": 0.28, "HISS": 0.38, "r²SCAN": 0.13}, "emitted_light_eV": {"HSE06": 1.2, "DD-r²SCAN": 1.36, "HISS": 1.43, "r²SCAN": 0.91}, "its_width_at_0_K_eV": {"HSE06": 0.39, "DD-r²SCAN": 0.4, "HISS": 0.41, "r²SCAN": 0.38}, "doubts_on_the_cross_section": "The coupling along the line is very weak, as it is where symmetry forbids it, so other vibrations, or a band just past the edge, may carry the capture.", "direct_multiphonon_cross_section_at_300_K_cm²": {"HSE06": 8.6e-24, "DD-r²SCAN": "under 1e-24", "HISS": "under 1e-24", "r²SCAN": 6.1e-22}, "in_HSE06": {"coupling_eV_per_u½Å": 0.0015, "coupling_taken_at": "O_C–Ti_Si(0)", "Sommerfeld_factor_at_300_K": 1.0, "coefficient_at_300_K_cm³_per_s": 7.9e-17, "cross_section_cm²": {"150 K": 3.7e-24, "450 K": 2.9e-23}, "its_activation_energy_near_300_K_eV": 0.06}}, "agreement_between_methods": {"the_level_lies": {"in the gap's upper half": "HSE06, DD-r²SCAN, HISS and r²SCAN"}, "the_lower_barrier_on_the_curves_is": {"the electron's": "HSE06, DD-r²SCAN, HISS and r²SCAN"}, "the_electron's_capture_is": {"not inverted": "HSE06, DD-r²SCAN, HISS and r²SCAN"}, "the_hole's_capture_is": {"inverted": "HSE06, DD-r²SCAN, HISS and r²SCAN"}, "range_of_λ_among_the_hybrids_as_percent_of_its_mean": 17}, "atoms_in_HSE06": {"orbital_that_takes_the_carrier": "By Löwdin's projections at x = 0.5 and one k-point, which can make like atoms differ, it has 41% on Ti1 (mostly d), 22% on Si3 (mostly p) and 7% on O1 (mostly p), and 6% on the half of the atoms that is furthest from the defect.", "bonds_and_near_distances_that_change_most_Å_from_+1_to_0": ["Si3–O1 1.920 → 2.586", "Si2–O1 1.909 → 1.694", "Si1–O1 1.908 → 1.694", "Si4–C4 1.971 → 1.845", "C3–Ti1 2.133 → 2.229", "Si3–C5 1.834 → 1.913"], "columns": "atom | place at x = 0, in Å from the defect's middle | move to x = 1, in Å | moments at x = 0 and 1, in μB | Bader charges likewise", "nearest_atoms": ["O1 | 0.89 0.52 -0.26 | 0.15 0.08 0.62 | 0.03 0.00 | -1.70 -1.70", "Ti1 | -0.89 -0.52 0.26 | 0.13 0.08 -0.16 | 0.81 0.00 | 1.71 1.79", "Si1 | 0.69 2.26 0.48 | 0.05 -0.01 0.10 | 0.01 0.00 | 2.90 2.97", "Si2 | 2.30 -0.54 0.48 | 0.01 0.05 0.11 | 0.01 0.00 | 2.90 2.97", "Si3 | 0.70 0.40 -2.16 | -0.20 -0.11 0.01 | 0.01 0.00 | 2.89 1.92", "C1 | -0.90 -2.47 -0.20 | 0.00 0.07 -0.03 | 0.00 0.00 | -2.69 -2.63", "C2 | -2.58 0.46 -0.20 | 0.06 -0.04 -0.03 | 0.00 0.00 | -2.69 -2.63", "C3 | -0.90 -0.52 2.39 | 0.05 0.03 -0.07 | 0.02 0.00 | -2.71 -2.67", "C4 | -0.88 -0.51 -2.58 | -0.13 -0.08 -0.22 | 0.01 0.00 | -2.83 -2.89", "C5 | 2.20 -0.51 -2.68 | -0.05 0.00 -0.01 | 0.00 0.00 | -2.86 -2.85", "Si4 | -0.89 -0.51 -4.55 | -0.05 -0.03 -0.09 | 0.00 0.00 | 2.83 2.88"]}, "curves_in_HSE06": {"columns": "x | Q in u½Å | the cell's energy in eV above its own minimum, of O_C–Ti_Si(+1) | of O_C–Ti_Si(0). Brackets mark a point that the curve leaves out, as one charge's electrons are changing their state there or before it, and a dash one that wasn't obtained.", "points": ["-0.70 | -2.66 | 2.659 | –", "-0.55 | -2.09 | 1.449 | –", "-0.39 | -1.48 | 0.639 | (1.849)", "-0.24 | -0.91 | 0.212 | 1.481", "0.00 | 0.00 | 0.000 | 1.244", "0.17 | 0.64 | 0.075 | 1.104", "0.33 | 1.27 | 0.247 | 0.901", "0.50 | 1.91 | 0.419 | 0.618", "0.67 | 2.55 | 0.541 | 0.317", "0.83 | 3.19 | 0.710 | 0.088", "1.00 | 3.82 | 1.013 | 0.000", "1.21 | 4.65 | 1.646 | 0.164", "1.41 | 5.39 | 2.456 | 0.607", "1.62 | 6.18 | 3.567 | 1.399", "1.84 | 7.03 | 5.007 | 2.596"]}, "repeats": {"HSE06_in_96_sites_at_one_k_point": {"level_above_valence_band_eV": 2.33, "distance_u½Å": 3.77, "relaxation_energies_eV": [1.11, 1.16], "barriers_eV": {"hole": 1.01}}, "HSE06_in_320_sites_at_one_k_point": {"level_above_valence_band_eV": 2.28, "distance_u½Å": 3.89, "relaxation_energies_eV": [1.09, 1.27], "barriers_eV": {"electron": 0.16, "hole": 1.02}, "cross_sections_at_300_K_cm²": {"electron": 1.2e-15, "hole": 9.8e-24}}}, "host_crystal": {"primitive_cell_Å": ["3.0779 0.0000 0.0000", "-1.5390 2.6655 0.0000", "0.0000 0.0000 10.0772"], "supercell_matrix": [[0, 4, 0], [2, -1, -1], [-5, -2, 0]], "nearest_image_Å": 12.3, "means_over_directions_in_r²SCAN": {"optical_permittivity": 6.64, "static_permittivity": 10.0, "mean_longitudinal_optical_phonon_meV": 121}, "masses_of_one_band_and_valley_in_HSE06": {"electron": {"density_of_states": 0.35, "harmonic_mean": 0.34}, "hole": {"density_of_states": 1.6, "harmonic_mean": 0.68}}}, "notes_on_the_results": {"notes_with_values_in_HSE06_unless_they_name_another_method": ["In the search for starts O_C–Ti_Si(0) had another spin within 0.1 eV, so its spin is undecided.", "At the other charge's structure O_C–Ti_Si(0) has a lower electronic state than the one whose values are given: by 0.55 eV in HSE06 (net spin 2 μB), 0.63 eV in DD-r²SCAN (net spin 2 μB), 0.83 eV in HISS (net spin 2 μB) and 0.36 eV in r²SCAN (net spin 2 μB).", "In HSE06, DD-r²SCAN, HISS and r²SCAN an atom moves by over 0.6 Å, so one straight vibration describes the change only roughly."]}, "run_times": ["HSE06 relaxation and search for lower electronic states in our DFT code, 3 runs (160 atoms): 36 to 59 s each on one H100.", "HSE06 in our DFT code: both charges' relaxations, the points of both curves, and the searches for lower electronic states, 3 runs (96 to 320 atoms): 154 to 497 s each on one H100.", "HSE06 relaxation of the perfect supercell, and band edges in the primitive cell, in our DFT code (160 atoms): 17 s on one H200.", "HSE06 electron–phonon couplings with the band edges in our DFT code, 2 runs (160 to 320 atoms): 68 to 154 s each on one H100.", "DD-r²SCAN in our DFT code: both charges' relaxations, the points of both curves, and the searches for lower electronic states (160 atoms): 417 s on one H100.", "DD-r²SCAN relaxation of the perfect supercell, and band edges in the primitive cell, in our DFT code (160 atoms): 22 s on one H200.", "HISS in our DFT code: both charges' relaxations, the points of both curves, and the searches for lower electronic states (160 atoms): 452 s on one H100.", "HISS relaxation of the perfect supercell, and band edges in the primitive cell, in our DFT code (160 atoms): 24 s on one H200.", "r²SCAN in our DFT code: both charges' relaxations, the points of both curves, and the searches for lower electronic states (160 atoms): 2,288 s on 32 vCPUs (AMD EPYC 9755).", "r²SCAN relaxation of the perfect supercell, and band edges in the primitive cell, in our DFT code (160 atoms): 27 s on 32 vCPUs (AMD EPYC).", "HSE06 relaxation of the perfect supercell, and band edges in the primitive cell, in our DFT code, 2 runs (96 to 320 atoms): 19 to 26 s each on one H100.", "two points in the RPA on HSE06's orbitals in our DFT code, in the small cell, 2 runs (96 atoms): 164 to 248 s each on one H100."]}